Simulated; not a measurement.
{"formula": "SrPtSi3", "space_group": "I4mm", "property": "electron–phonon coupling and superconductivity", "method": {"name": "Harmonic phonons and their coupling to the electrons by linear response in PBEsol, with spin–orbit coupling, and then the isotropic Eliashberg equations, with an assumed μ* of 0.13, the conventional value (arXiv:cond-mat/9604124), which we take at the phonons' root mean square energy", "program": "dft", "known_error": "In our tests on 11 heavy superconductors it gave 0.4 to 3.4 times the measured transition temperatures, and typically 0.8 times."}, "notes": ["The mesh of phonons stands for a supercell 12 Å wide. The electrons' smearing of 0.4 eV, with which the phonons were calculated, can hide a weak charge-density wave. For the sums over the Fermi surface, the phonons and their coupling were interpolated onto a much denser mesh.", "Our own script gets the gap at 0 K, which is Δ and not 2Δ, from the isotropic transition by Mitrović's fit, the coherence length from that gap, and the penetration depth from λ and the plasma energy, as means over directions for a crystal without defects.", "It's in PBEsol since we don't run r²SCAN's linear response with spin–orbit coupling."], "caution": "Some of these results are doubtful; see the notes after them.", "values": {"electron_phonon_coupling_lambda": 0.42, "lambda_by_the_element_that_moves": {"Sr": 0.06, "Pt": 0.09, "Si": 0.28}, "three_lowest_branches_share_of_lambda_percent": 23, "most_strongly_coupled_share_of_the_zone_that_gives_half_of_lambda_percent": 42, "superconducting_temperature_K": 0.57, "superconducting_temperature_at_other_mu_star_K": {"0.10": 1.2, "0.16": 0.21}, "superconducting_temperature_anisotropic_K": 0.61, "superconducting_temperature_by_mcmillans_formula_K": 0.69, "superconducting_temperature_by_allen_and_dynes_formula_K": 0.71, "superconducting_gap_meV": 0.087, "london_penetration_depth_nm": 53, "coherence_length_nm": 1100, "sommerfeld_coefficient_with_phonon_enhancement_mJ_per_K2_per_mol_of_formula_units": 5.1, "states_of_both_spins_at_fermi_level_per_eV_per_atom": 0.3, "plasma_energy_eV": 4.5, "root_mean_square_fermi_speed_1e6_m_per_s": 0.68, "coupling_weighted_logarithmic_mean_phonon_energy_meV": 22, "coupling_weighted_root_mean_square_phonon_energy_meV": 28, "lambda_times_mean_square_phonon_energy_meV2": 330, "phonon_energy_below_which_half_of_lambda_lies_meV": 24, "highest_phonon_energy_meV": 49}, "structure": {"cell": {"a": 4.32, "c": 9.909}, "sites": [["Sr", "2a", 0, 0, 0], ["Pt", "2a", 0, 0, 0.3554], ["Si", "2a", 0, 0, 0.6028], ["Si", "4b", 0, 0.5, 0.2428]], "relaxed_in": "r²SCAN", "starting_structure": "a calculated one, made by putting other elements into a structure from the Materials Project or the Crystallography Open Database and relaxing it with the learned potential PET-OMat"}, "ground_state": {"method": "r²SCAN", "program": "dft", "energy_above_hull_meV_per_atom": 0, "magnetic_order": "none"}, "notes_on_the_results": {"notes": ["The values aren't for the structure given, but for the one to which it relaxes again in PBEsol without spin–orbit coupling, where its volume is 1.8% smaller.", "The anisotropic transition temperature is from equations that let the gap vary over the Fermi surface, and follow the density of states away from the Fermi level. At a quarter of that temperature, the middle 90% of the states at the Fermi level have gaps of 0.080 to 0.117 meV, a spread of 40% of their mean. With a transition under 1 K, that spread is unsure, and isn't among the values.", "With an eighth of the points on the mesh for the Fermi surface, λ comes out within 1%, and the transition within 0.1 K. The full mesh's density of states is within 3% of the converged one. The phonons' own mesh wasn't refined. At q = (0.5, 0, 0.5) in the reciprocal axes of the cell that is given, where a distortion would double the primitive cell, the phonons are merely interpolated, so an instability there could be missed."]}, "run_times": {"this_property": ["PBEsol single point, 2 runs (5 atoms): 5 s (128 k-points) and 10 s (972 k-points) on 4 vCPUs (Intel Xeon).", "PBEsol relaxation (5 atoms, 400 k-points, 6 steps): 12 s on 4 vCPUs (Intel Xeon).", "PBEsol+SOC DFPT electron–phonon coupling with its ground state, Boltzmann resistivity and Eliashberg equations (5 atoms, 432 k-points, 16-point q-mesh, 8,192-point fine k- and q-mesh): 85 min on 60 vCPUs (Intel Xeon).", "Together these used 85 vCPU-hours."]}}